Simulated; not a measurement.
{"formula": "RbEr(SeO3)Cl2", "space_group": "P2_1/c", "property": "lattice thermal conductivity", "of": {"temperature_K": 600}, "method": {"name": "the phonons' Boltzmann equation with three-phonon, four-phonon and isotope scattering, and wave-like tunnelling between branches, on forces from r²SCAN", "program": "Our DFT code, phono3py 4.13 and FourPhonon 1.3, with our own scripts for the force constants", "known_error": "In our tests near 300 K, some in PBEsol, crystals that were too anharmonic for this method or had imaginary modes came out at 0.3 to 4 times the measured value."}, "notes": ["The crystal is taken as perfectly ordered, and any mixing of its elements on one kind of site, as in a solid solution, would usually lower the conductivity, and greatly if their masses differ widely.", "Wavevectors q are in the reciprocal axes of the conventional cell.", "Our tests of these vibrations against measurement had no crystal with a partly filled 4f shell in the core.", "The remaining notes are on the crystal's structure and ground state.", "Er is calculated as trivalent, with its 4f electrons held in the core, so their moment and levels are left out. Its PAW file is pslibrary's, regenerated with an added f projector that was set by agreement with VASP.", "The gap in r²SCAN is usually too narrow, but the 4f levels that are left out, above all Pr's and Tb's, can really lie inside a wide gap, and make the real one narrower still."], "caution": "Some of these results are doubtful; see the notes after them.", "structure": {"cell": {"a": 6.533, "b": 6.915, "c": 17.371, "beta": 104.96}, "sites": [["Rb", "4e", 0.2368, 0.1975, 0.0595], ["Er", "4e", 0.1371, 0.6494, 0.2591], ["Se", "4e", 0.3691, 0.154, 0.2945], ["Cl", "4e", 0.1036, 0.6569, 0.1059], ["Cl", "4e", 0.2417, 0.6321, 0.4151], ["O", "4e", 0.1803, 0.1742, 0.7562], ["O", "4e", 0.1859, 0.527, 0.7648], ["O", "4e", 0.4922, 0.6462, 0.274]], "relaxed_in": "r²SCAN", "starting_structure": "a calculated one from the Materials Project"}, "values": {"conductivity_W_per_m_K": null}, "ground_state": {"method": "r²SCAN", "program": "our DFT code", "energy_above_hull_meV_per_atom": 0, "magnetic_order_without_4f_moments": "none"}, "notes_on_the_results": {"notes": ["The conductivity isn't settled, since at 600 K the calculated widths of its phonons are on average 21.2% of their frequencies, counting none as over 100%, and we trust this perturbation theory only up to 8%. Without four-phonon scattering, whose calculated rates are unsure once they are so high, the mean width would be 8.9%. The fitted force constants give no imaginary phonon.", "The solution itself came to 0.42 W/(m K), as a mean over directions. That and the figures below may be far off, and count as no values. In our tests, crystals that were too anharmonic mostly came out at 0.4 to 0.9 times their measured conductivities, but CuI at 4 times. The force constants were fitted to the forces in 70 randomly displaced supercells, with Born charges found by perturbation theory in our DFT code with r²SCAN.", "By direction, the solution came to 0.50 W/(m K) along a, 0.48 along b and 0.31 along c, and its principal values are 0.26, 0.48 and 0.51. The lowest lies 10° from the normal to a and b.", "The heat capacity is 1.66 MJ/(m³ K). In displacements as large as classical thermal motion's, the cubic forces are 24% of the harmonic ones. The strongest bonds set that figure, which says little of a loosely held atom. Over all the modes, most of which carry little heat, the phonons' widths are on average 21.2% of their frequencies, and would be 8.9% without four-phonon scattering. Four-phonon collisions make 45% of the scattering of those that carry the heat.", "Half of the heat is carried by phonons below 100 cm⁻¹, and nine tenths below 712, in a spectrum that reaches 868 and whose widest gap runs from 535 to 673. Half is carried by free paths of over 0.48 nm, in modes that hold 5.2% of the heat capacity. Half is carried by phonons that are faster than 1.5 km/s, and half by those that live longer than 0.33 ps. These medians follow whichever modes still carry the heat, so more scattering can raise them.", "By frequency, in steps of 100 cm⁻¹ from zero, the shares of the heat are 50, 16, 9, 7, 1, 4, 2 and 8%, with 3% above 800. By branch, counted from the lowest at each wavevector, the first 6 carry 10, 11, 2, 2, 5 and 2%, and the other 90 together 68%.", "These are the 8 modes with the largest shares of the heat on this mesh of 147 wavevectors, each with its number of equivalent wavevectors, its frequency, speed and lifetime, and their joint share: branch 5 at q = (0, 0, 1/3), ×2, 18 cm⁻¹, 2.6 km/s, 5.5 ps, 3.8%; branch 2 at q = (0, 0, 1/3), ×2, 9 cm⁻¹, 1.4 km/s, 13 ps, 2.6%; branch 2 at q = (1/7, 0, 0), ×2, 13 cm⁻¹, 1.9 km/s, 5.3 ps, 2.0%; branch 1 at q = (1/7, 0, −1/3), ×2, 15 cm⁻¹, 1.9 km/s, 4.7 ps, 1.8%; branch 2 at q = (0, 1/7, 1/3), ×4, 18 cm⁻¹, 1.9 km/s, 2.8 ps, 1.7%; branch 2 at q = (0, 1/7, 0), ×2, 14 cm⁻¹, 1.9 km/s, 4.4 ps, 1.6%; branch 2 at q = (1/7, 0, −1/3), ×2, 17 cm⁻¹, 1.9 km/s, 3.0 ps, 1.2%; branch 1 at q = (0, 1/7, 1/3), ×4, 16 cm⁻¹, 1.4 km/s, 3.0 ps, 1.1%. The modes nearest Γ also stand for the longer waves that the mesh misses, so their shares, and those of the lowest frequencies, depend on the mesh. The four-phonon rates are sampled at random, so the lifetime and share of a mode that is scattered mostly that way can be far off.", "It would be 42% higher without four-phonon scattering, the same with one isotope of each element, and the same by relaxation times. Tunnelling between modes gives 68% of it, or 0.28 W/(m K), which is left out of the shares of the heat above. Our own correction for the longest sound waves, which phono3py's mesh samples poorly, gives 3% of the conductivity. In grains of 100 nm, whose walls scatter every phonon, it is 0.41 W/(m K), or 98% as much. That includes 0.28 W/(m K) of tunnelling, which was calculated again with the walls' scattering added to the modes' widths. Of the heat in those grains, tunnelling aside, half is carried below 116 cm⁻¹ and nine tenths below 714, and the lowest three branches carry 22%. With tunnelling, the conductivity within such a grain is 0.50 W/(m K) along a, 0.48 along b and 0.30 along c. Tunnelling isn't calculated again for the mean values without four-phonon scattering and with one isotope of each element, but is held at 0.28 W/(m K).", "By the fitted force constants, the lowest optical mode at Γ is 19 cm⁻¹, moving the atoms mostly along b, with 50% of its kinetic energy on Er, 25% on Se, 14% on O and 10% on Cl; and the lowest mode of the waves that double the cell, at q = (0, 0, 1/2), is 10 cm⁻¹, moving the atoms mostly along b, with 39% of its kinetic energy on Er, 19% on Se, 16% on Rb, 15% on Cl and 11% on O. Under 40 cm⁻¹ the fit can be off by tens of cm⁻¹, and can hide a weak instability. A mode can be low because its atoms are heavy, so these shares needn't show which atom is held most loosely.", "At 600 K its phonons are strongly damped. Heat then also shifts their frequencies, which is left out, and can change the value by a third or more. The 4f levels of Er, which scatter phonons and hold heat in a real crystal, are left out.", "In its harmonic spectrum, by frozen waves, a mode at Γ or on the zone's boundary is too soft, beside the calculation's noise, to be sure of its frequency or that it's real."]}, "run_times": {"this_property": ["Drawing of randomly displaced supercells: 4 s on 4 vCPUs (AMD EPYC).", "Our DFT code, r²SCAN single point, 74 runs: from 10 s (96 atoms, 2 k-points) to 75 s (160 atoms, 2 k-points) on 16 vCPUs, summing to 42 min.", "Our DFT code, r²SCAN DFPT permittivity and Born charges with their ground state (32 atoms, 12 k-points): 5.3 min on 16 vCPUs (Intel Xeon).", "phono3py and FourPhonon, phonon Boltzmann transport with three-phonon scattering and randomly sampled four-phonon processes, after a fit of force constants to given forces (32 atoms, 147 three-phonon q-points): 14 min on 16 vCPUs (AMD EPYC).", "Together these used 17 vCPU-hours."]}}